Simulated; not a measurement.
{"formula": "CsYBe2F8", "space_group": "R32", "property": "electric field gradients and quadrupole couplings", "method": {"name": "r²SCAN", "program": "dft", "known_error": "In our tests on 74 crystals, 83 quadrupole couplings of various elements lay typically 10% from the measured ones, and within 25% four times in five, though small ones can be far off."}, "notes": ["The gradients are for atoms at rest. Vzz is the tensor's principal value of largest size. A coupling is the size of eQVzz/h, for the isotope's tabulated quadrupole moment Q (Stone, IAEA, INDC(NDS)-0833, 2021). A site's number counts its element's sites in the structure's order.", "The remaining notes are on the crystal's structure and ground state.", "The gap of a halide in r²SCAN is typically 25 to 35% too narrow, by our tests."], "structure": {"cell": {"a": 5.002, "c": 26.777}, "sites": [["Cs", "3a", 0, 0, 0], ["Y", "3b", 0, 0, 0.5], ["Be", "6c", 0, 0, 0.2405], ["F", "6c", 0, 0, 0.2958], ["F", "18f", 0.032, 0.3887, 0.8843]], "relaxed_in": "r²SCAN", "starting_structure": "a calculated one from the Alexandria database"}, "values": {"sites": {"Cs": {"Vzz_1e21_V_per_m2": 10.0, "asymmetry": 0.0, "isotope": "133Cs", "quadrupole_coupling_size_MHz": 0.833, "highest_NQR_line_MHz": 0.179}, "Y": {"Vzz_1e21_V_per_m2": -8.32, "asymmetry": 0.0}, "Be": {"Vzz_1e21_V_per_m2": -0.4, "asymmetry": 0.0, "Vzz_axis": "along c (towards a neighbouring F)", "isotope": "9Be", "quadrupole_coupling_size_MHz": 0.51, "highest_NQR_line_MHz": 0.255}, "F1": {"Vzz_1e21_V_per_m2": 5.31, "asymmetry": 0.0}, "F2": {"Vzz_1e21_V_per_m2": 6.57, "asymmetry": 0.27}}}, "ground_state": {"method": "r²SCAN", "program": "dft", "energy_above_hull_meV_per_atom": 55, "magnetic_order": "none"}, "run_times": {"this_property": ["r²SCAN single point with electric field gradients (12 atoms, 242 k-points): 27 s on 4 vCPUs (Intel Xeon)."]}}